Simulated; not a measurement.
{"formula": "Zr2Ag3", "space_group": "P4/nmm", "property": "orbital make-up of the electronic states", "method": {"name": "r²SCAN, with Löwdin's projections of the states", "program": "our DFT code", "known_error": "In our tests on 61 crystals, our DFT code and VASP agreed within 0.05 eV on a centre and 1 point on a share nine times in ten, but another choice of orbitals often changes a share by 10 to 60% of itself, and typically moves a centre by 0.1 eV, or by 0.3 for an early metal's d and 0.7 for a metal's p."}, "notes": ["Our DFT code projects the states on free atoms' orbitals, made orthogonal by Löwdin's method, and our own script averages over energy, so counts and shares are approximate.", "A shell's centre is the mean energy of the middle 80% of its filled states, over all its element's atoms, and its marks are the means around their 10% and 90% points. Its count includes its share of the bonds, so a formally empty shell has one too.", "Energies are from the Fermi level, and states are counted down to −12 eV, or −17 for Zr 4d. A shell may have gaps between its marks, so its centre is a mean and needn't be a level. Weight in a distant band can pull a mark far out, and the centre too.", "Densities of states are of both spins, and are converged to about 5%, except beside narrow peaks and in dips. Those at the Fermi level are averaged over about 0.1 eV, so beside a steep edge they take in its tail.", "The rest of the states lies in shells that aren't named, such as most elements' outer s, or in no orbital, as between the atoms. Most metals' empty p shells aren't projected on, so their neighbours' counts and shares take in part of that weight.", "The remaining notes are on the crystal's structure and ground state.", "r²SCAN can give a metal moments that are too large, or that the real one lacks, and can choose the wrong order."], "structure": {"origin_choice": 2, "cell": {"a": 3.519, "c": 15.618}, "sites": [["Zr", "2c", 0.25, 0.25, 0.0602], ["Zr", "2c", 0.25, 0.25, 0.6462], ["Ag", "2c", 0.25, 0.25, 0.2543], ["Ag", "2c", 0.25, 0.25, 0.4548], ["Ag", "2c", 0.25, 0.25, 0.8383]], "relaxed_in": "r²SCAN", "starting_structure": "a calculated one, made by putting other elements into a structure from the Materials Project or the Crystallography Open Database and relaxing it with the learned potential PET-OMat"}, "values": {"filled_shells": {"Zr 4d": {"electrons_per_atom": 3.1, "centre_eV": -1.83, "lower_mark_eV": -5.5, "upper_mark_eV": -0.4}, "Ag 4d": {"electrons_per_atom": 9.7, "centre_eV": -5.43, "lower_mark_eV": -6.3, "upper_mark_eV": -4.4}}, "states_at_the_fermi_level_per_eV_per_atom": 0.31, "mean_states_per_eV_per_atom_in_ranges_from_the_fermi_level": {"−1.5 to 0 eV": 0.62, "−0.3 to 0 eV": 0.45, "0 to 0.3 eV": 0.32, "0 to 1.5 eV": 0.77}, "shares_at_the_fermi_level_percent": {"Zr 4d": 70, "Ag 4d": 5, "the rest": 26}, "states_at_the_fermi_level_per_eV_per_atom_of_its_element": {"Zr 4d": 0.55, "Ag 4d": 0.024}}, "ground_state": {"method": "r²SCAN", "program": "our DFT code", "energy_above_hull_meV_per_atom": 15, "magnetic_order": "antiferromagnetic"}, "notes_on_the_results": {"notes": ["Within 1.5 eV of the Fermi level the density of states, per eV and atom and averaged over about 0.1 eV, is highest (1.24) at +1.05 eV. Within 1.5 eV of the Fermi level it is lowest (0.30) at +0.05 eV."]}, "run_times": {"this_property": ["Our DFT code, r²SCAN single point with density of states (10 atoms, 300 k-points, 1,805-point k-mesh for the density of states, spin-polarised): 89 s on 16 vCPUs (AMD EPYC)."]}}